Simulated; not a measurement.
{"formula": "La3Mg4Ni4", "space_group": "Immm", "property": "electric field gradients and quadrupole couplings", "method": {"name": "r²SCAN", "program": "our DFT code", "known_error": "In our tests on 74 crystals, 83 quadrupole couplings of various elements lay typically 10% from the measured ones, and within 25% four times in five, though small ones can be far off."}, "notes": ["The gradients are for atoms at rest. Vzz is the tensor's principal value of largest size. A coupling is the size of eQVzz/h, for the isotope's tabulated quadrupole moment Q (Stone, IAEA, INDC(NDS)-0833, 2021). A site's number counts its element's sites in the structure's order."], "caution": "Some of these results are doubtful; see the notes after them.", "values": {"sites": {"La1": {"Vzz_1e21_V_per_m2": 6.66, "asymmetry": 0.1, "Vzz_axis": "along a", "isotope": "139La", "quadrupole_coupling_size_MHz": 33.2, "highest_NQR_line_MHz": 7.1}, "La2": {"Vzz_1e21_V_per_m2": 6.86, "asymmetry": 0.45, "Vzz_axis": "along c", "isotope": "139La", "quadrupole_coupling_size_MHz": 34.2, "highest_NQR_line_MHz": 7.17}, "Mg": {"Vzz_1e21_V_per_m2": 0.83, "asymmetry": 0.84, "isotope": "25Mg", "quadrupole_coupling_size_MHz": 3.99, "highest_NQR_line_MHz": 1.08}, "Ni1": {"Vzz_1e21_V_per_m2": -5.62, "asymmetry": 0.19, "isotope": "61Ni", "quadrupole_coupling_size_MHz": 22.0, "highest_NQR_line_MHz": 11.1}, "Ni2": {"Vzz_1e21_V_per_m2": -4.01, "asymmetry": 0.29, "isotope": "61Ni", "quadrupole_coupling_size_MHz": 15.7, "highest_NQR_line_MHz": 7.96}}}, "structure": {"cell": {"a": 3.793, "b": 8.156, "c": 14.947}, "sites": [["La", "2a", 0, 0, 0], ["La", "4j", 0.5, 0, 0.3876], ["Mg", "8l", 0, 0.315, 0.3226], ["Ni", "4h", 0, 0.2224, 0.5], ["Ni", "4i", 0, 0, 0.2462]], "relaxed_in": "r²SCAN", "starting_structure": "a calculated one from the Alexandria database"}, "ground_state": {"method": "r²SCAN", "program": "our DFT code", "energy_above_hull_meV_per_atom": 53, "magnetic_order": "none"}, "notes_on_the_results": {"notes": ["The gradient at Ni1 and Ni2 is less sure than the known error says. In our repeats of gradients over 0.3 × 10²¹ V/m² that passed our other checks, our DFT code's and VASP's sizes differed by over a quarter at 17 of 48 sites of Ni and 12 of 44 of Ir, against 4% of all others.", "At Mg, Ni1 and Ni2, a coarser mesh of k-points may change the gradient by up to a quarter, or by 0.04 × 10²¹ V/m² where it is small.", "Where the asymmetry is near 1, Vzz's sign and axis say little."]}, "run_times": {"this_property": ["Our DFT code, r²SCAN single point with electric field gradients (11 atoms, 1,080 k-points): 29 s on 16 vCPUs (AMD EPYC).", "Our DFT code, r²SCAN single point with electric field gradients (11 atoms, 400 k-points): 42 s on 4 vCPUs (AMD EPYC).", "Together these used 11 vCPU-minutes."]}}